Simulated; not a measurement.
{"formula": "LuAgSn", "space_group": "P-62m", "property": "optical response and colour of a metal", "method": {"name": "r²SCAN", "program": "dft", "known_error": "In our tests on 21 metals, its reflectance near 633 nm missed the measured one by 4 percentage points in the median, but by 19 to 28 in copper, TiN and AuAl₂, and in an earlier test by 38 in VN."}, "notes": ["The spectrum is that of independent particles, without local fields or spin–orbit coupling. The free electrons' damping isn't calculated, but taken as 0.1 eV. The transitions between bands are smeared by 0.1 eV, and their lifetimes, which would smooth peaks and dips, are left out.", "A reflectance is a flat surface's at normal incidence, and the colour is that of its mirror reflection in daylight. They and ε are means over polarisations. The film is free-standing and has that mean ε, and the sunlight is AM1.5G. The sphere is far smaller than the wavelength, and a value for a range is a mean over photon energy. The dip is the lowest clear local minimum from 390 to 750 nm, and its place is only rough.", "r²SCAN puts the filled d bands of Ag too high, so any transitions from them begin too low, in a true metal by some tenths of an eV.", "The lowest plasmon is taken as the first energy at which ε₁ rises through zero with an ε₂ under 2, or under 5 if that zero is sharp. The strongest peak of energy loss can lie far higher. Over 8 eV ε₁ often grazes zero, so the plasmon can be many eV wide, and another zero could have counted. Its energy hasn't been tested against measurement.", "The remaining notes are on the crystal's structure and ground state.", "A real form can lie above another if it is made at high pressure or temperature. DFT can also misrank two forms, as r²SCAN puts rutile above anatase, and hcp Co above bcc."], "values": {"unscreened_plasma_energy_of_free_electrons_eV": 1.85, "least_unscreened_plasma_energy_over_polarisations_eV": 1.51, "polarisation_of_plasmon_and_onset": "along c", "lowest_plasmon_eV": 13.72, "interband_onset_eV": null, "reflectance_percent": {"450 nm": 51, "550 nm": 51, "633 nm": 49, "650 nm": 48}, "permittivity_at_633_nm": {"ε1": 11, "ε2": 20}, "dip_in_reflectance": {"wavelength_nm": 660, "reflectance_percent": 48}, "interband_ε2": {"0.5 eV": 17, "0.75 eV": 17, "1 eV": 18, "1.25 eV": 24, "1.5 eV": 24, "2 eV": 20, "3 eV": 19, "5 eV": 6.7}, "colour_CIELAB": {"L*": 77, "a*": -3, "b*": 0, "C*": 3}, "sunlight_absorbed_by_an_opaque_piece_percent": 49, "daylight_through_a_10_nm_film_percent": 20, "width_of_hyperbolic_range_eV": 0.0, "absorption_of_a_small_sphere_in_water_um2_per_um3": {"400 to 700 nm": 11, "700 to 1350 nm": 3.7}, "mean_interband_ε2_from_800_to_2500_nm": 20}, "structure": {"cell": {"a": 7.272, "c": 4.426}, "sites": [["Lu", "3f", 0.4312, 0, 0], ["Ag", "3g", 0.7535, 0, 0.5], ["Sn", "1a", 0, 0, 0], ["Sn", "2d", "1/3", "2/3", 0.5]], "relaxed_in": "r²SCAN", "starting_structure": "a calculated one from the Materials Project"}, "ground_state": {"method": "r²SCAN", "program": "dft", "energy_above_hull_meV_per_atom": 15, "magnetic_order": "none"}, "notes_on_the_results": {"notes": ["The free electrons' plasma energy is 1.85 eV (1.5 across c and 2.4 along c). The plasmon is given for light polarised along c, where the crystal conducts best. That polarisation's ε₁ first rises through zero at 0.34 eV, but with an ε₂ of 34 that is too damped to count as a plasmon. The lowest zero that is sharp, or has little loss, is the plasmon at 13.72 eV.", "Up to 8 eV, the mean ε₂ of the transitions between bands has local peaks of 25 at 1.4 eV and 24 at 2.3 eV. For light polarised along c, the ε₂ of the transitions between bands is already over 1 at 0.3 eV, the lowest energy that is looked at, so no onset is given. A clear window, in which it stays under 1 just above the plasmon, is looked for only where the plasmon lies under 5 eV.", "At 633 nm, depending on the polarisation, it reflects 51% across c and 45% along c, a contrast of 6 points.", "The absorption of a small sphere of it in water has no strong, clear peak between 0.5 and 5 eV, but rises to 78 μm² per μm³ by 5 eV. The sphere's plasmon needs ε₁ near −3.5 and a small ε₂.", "From 2.91 eV to 3.73 eV, ε₁ is negative for one polarisation and positive for another. But to count as hyperbolic it has to be larger in size than ε₂ in both, and no such range is 0.05 eV wide. Within that stretch it comes nearest at 3.52 eV, where ε is −4.8 + 12i across c and 3.3 + 14i along c.", "The remaining notes are on the crystal's structure and ground state.", "The crystal lies 15 meV per atom above another structure of this formula, one from the Materials Project in space group P6_3mc."]}, "run_times": {"this_property": ["r²SCAN single point with independent-particle optics (9 atoms, 360 k-points, 161 bands, k·p interpolation between the k-points): 2.3 min on 4 vCPUs (AMD EPYC)."]}}